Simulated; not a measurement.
{"formula": "TbTaO4", "space_group": "C2/c", "property": "point defect", "of": {"defect": "O vacancy", "site": ["O", "8f", 0.2421, 0.4686, 0.21]}, "method": {"name": "HSE06 supercell at one k-point, with the atoms held where r²SCAN left them after a search in PBEsol, and corrected for its size, with a higher spin's energy counted from its closed shell's by a second code", "program": "VASP 6.6.1, with our DFT code for the band gap and the permittivities, our DFT code for the energy of a higher spin against its closed shell, and pydefect 0.10.1 for the correction", "known_error": "Seven anion vacancies' levels were 0.5 eV from measured ones on average. None of those checks against measurement had a state whose energy was counted from its closed shell's by a second code, as one is here."}, "notes": ["Charges from +2 to −2 were calculated, in a supercell of 60 atoms whose images lie 9.9 Å apart. There, at one mean-value k-point, away from Γ, VASP relaxed eleven defect structures with PBEsol, and then, with r²SCAN, the best at each charge that the defect held. A relaxation stops, often at its first step in the second functional, once it is predicted to gain under 4 meV more in the first or 8 meV in the second, and that gain is counted. One that runs out of steps may have up to 50 meV left. The size correction (after Kumagai and Oba) uses a static permittivity of 13 to 30 by axis. Of two sites it is on the one that is lowest at a charge of +2, by 0.03 eV in PBEsol. Its other charges were started only there, and on another site its levels may differ.", "The remaining notes are on the crystal's structure and ground state.", "Tb is calculated as trivalent, with its 4f electrons held in the core, so their moment and levels are left out. Its PAW file is pslibrary's, regenerated with an added f projector that was set by agreement with VASP.", "Tb's filled 4f level can really lie above the anions' bands, and narrow the gap greatly.", "The gap in r²SCAN is usually too narrow, unless a real 4f level lies inside it.", "The ground state's values with spin–orbit coupling are our DFT code's without it, plus the changes that VASP finds in r²SCAN, since our DFT code can't add it with our PAW files that hold 4f electrons in the core."], "caution": "Some of these results are doubtful; see the notes after them.", "structure": {"cell": {"a": 7.01, "b": 10.995, "c": 5.07, "beta": 130.61}, "sites": [["Tb", "4e", 0, 0.1313, 0.25], ["Ta", "4e", 0, 0.6017, 0.25], ["O", "8f", 0.1564, 0.2905, 0.6602], ["O", "8f", 0.2421, 0.4686, 0.21]], "relaxed_in": "r²SCAN", "starting_structure": "a calculated one from the Materials Project"}, "values": {"host_band_gap_eV": 5.71, "stable_charges": [2, 1, 0, -1, -2], "transition_levels": [{"charges": "+2/+1", "above_valence_band_eV": 3.5, "below_conduction_band_eV": 2.2}, {"charges": "+1/0", "above_valence_band_eV": 3.85, "below_conduction_band_eV": 1.86}, {"charges": "0/-1", "above_valence_band_eV": 5.18, "below_conduction_band_eV": 0.53}, {"charges": "-1/-2", "above_valence_band_eV": 5.6, "below_conduction_band_eV": 0.11}]}, "ground_state": {"method": "r²SCAN", "program": "our DFT code", "energy_above_hull_meV_per_atom": 0, "magnetic_order_without_4f_moments": "none"}, "notes_on_the_results": {"notes": ["VASP then ran HSE06 on five of the defect's structures and on the perfect cell, with the atoms held. Those are the states that were stable in r²SCAN or might become so, and the hybrid hasn't tested any other charge. The valence-band top is the perfect cell's highest level, moved by r²SCAN's step from its k-point to the true top, and the gap of 5.7 eV is HSE06's by our DFT code. These values leave out spin–orbit coupling, which narrows the ground state's gap by 0.04 eV. The 4f electrons of Tb are held in the core, so any band edge, level or trapping that they would bring is left out.", "As the Fermi level rises through the gap, the defect's charge goes from +2 to +1, then 0, then −1, then −2. (+2/+1) lies 3.50 eV above the valence-band top and 2.20 eV below the conduction-band bottom. (+1/0) lies 3.85 eV above the valence-band top and 1.86 eV below the conduction-band bottom. (0/−1) lies 5.18 eV above the valence-band top and 0.53 eV below the conduction-band bottom. (−1/−2) lies 5.60 eV above the valence-band top and 0.11 eV below the conduction-band bottom.", "Counting from the valence-band top, the study from r²SCAN's energies, in the same gap, has (+2/+1) at 3.42 eV; (+1/0) at 3.83 eV; (0/−1) at 5.11 eV; (−1/−2) at 5.56 eV.", "At a charge of +2, its 2 nearest Ta (at first 1.94 to 2.35 Å away) move by 0.1 to 0.6 Å outwards, and its nearest Tb (at first 2.35 Å away) moves about 0.2 Å outwards. At a charge of +1, with one unpaired electron and 61% of the atoms' spin on one Ta, its 2 nearest Ta (at first 1.94 to 2.35 Å away) move about 0.1 Å outwards, and its nearest Tb (at first 2.35 Å away) moves about 0.1 Å outwards. At a charge of 0, its 2 nearest Ta (at first 1.94 to 2.35 Å away) move by under 0.05 Å on average, and its nearest Tb (at first 2.35 Å away) moves by under 0.05 Å on average. At a charge of −1, with one unpaired electron and 68% of the atoms' spin on one Ta, its 2 nearest Ta (at first 1.94 to 2.35 Å away) move about 0.1 Å inwards, and its nearest Tb (at first 2.35 Å away) moves about 0.05 Å inwards. At a charge of −2, with two unpaired electrons and 67% of the atoms' spin on two Ta, its 2 nearest Ta (at first 1.94 to 2.35 Å away) move about 0.15 Å inwards, and its nearest Tb (at first 2.35 Å away) moves about 0.05 Å inwards.", "Where a closed shell's last filled and first empty orbitals lay close in energy and were at least partly localised, our DFT code relaxed it in r²SCAN both without spin and as a triplet. For the charge of −2, where they lay 0.55 eV apart, the triplet was then relaxed in VASP too, and there it lies 0.04 eV lower than the closed shell, and so takes its place. So the spin at −2 is unsure in r²SCAN. Our DFT code then ran HSE06 on both spins, each held at its own structure in r²SCAN. The higher spin's energy is VASP's for the closed shell plus our DFT code's difference, and its atoms' spins are our DFT code's, by Hirshfeld's partition. In HSE06 the triplet at −2 is 0.11 eV lower than the closed shell, and takes its place. That is too near for HSE06 to settle the spin. No state with opposed spins and no net moment was sought.", "That near the conduction-band bottom, and at so high a charge, (−1/−2) may not lie in the gap at all, given the error of the correction for the cell's size.", "Each charge's spin was chosen at a k-point that splits degenerate levels, and in PBEsol unless another came close there or a triplet was run as above, so a higher one may be the true one.", "In the study in r²SCAN, the last electron at a charge of −1 and −2 is bound hardly more deeply, if at all, than one that traps itself in the perfect crystal, which gains 0.62 eV with its self-interaction avoided. So it may belong or pass to the host, and those charges may not be stable. In such a compound of Ta, HSE06's gap may be too wide as well as too narrow, and the levels' depths err with it.", "Another form of this crystal is 4 meV per atom lower, so this one may be unstable to a distortion that this supercell can't hold."]}, "run_times": {"this_property": ["Our DFT code, r²SCAN single point (12 atoms, 75 k-points): 6 s on 4 vCPUs (AMD EPYC).", "Our DFT code, HSE06 single point with band energies (12 atoms, 45 k-points, bands at 5 k-points): 50 s on 16 vCPUs (AMD EPYC).", "Our DFT code, r²SCAN single point with band energies (12 atoms, 128 k-points, bands at 4 k-points): 6 s on 4 vCPUs (AMD EPYC).", "Our DFT code, r²SCAN DFPT Γ-point phonons, permittivity and Born charges with their ground state (12 atoms, 75 k-points, 144-point k-mesh for the field's response in a reduced basis, 672-point k-mesh for the sum of the electric susceptibility): 3.7 min on 16 vCPUs (AMD EPYC).", "pydefect, finite-size charge corrections, 20 runs: 2 to 4 s each on 4 vCPUs, summing to 53 s.", "Our DFT code, r²SCAN relaxation of a supercell's atoms, to compare its spins, 2 runs (59 atoms, 1 k-point): 71 s (3 steps) and 9.5 min (spin-polarised, 5 steps) on 4 vCPUs (Intel Xeon).", "Our DFT code, HSE06 single point of a supercell, to compare its spins, 2 runs (59 atoms, 1 k-point): 1.7 min and 6.0 min (spin-polarised) on 4 vCPUs (Intel Xeon).", "Its runs, timed or not, include those on the perfect crystal, and the semilocal search for the defect's structures."]}}